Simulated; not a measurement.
{"formula": "Nd2(C3H2O6)3·6H2O", "space_group": "R32", "property": "refractive index and optical absorption", "method": {"name": "r²SCAN+rVV10 by independent particles, moved to HSE06's gap, without excitons, local fields, phonons or spin–orbit coupling", "program": "our DFT code"}, "notes": ["Local fields would lower the index and the absorption most for light polarised perpendicular to its layers. In our tests on four layered semiconductors, that index less the one within the layers was 0.2 to 0.6 too high, so a large birefringence may be half the real one, and a small one many times too small or of the wrong sign. The 4f electrons of Nd are held in the core, so every transition from or to them is missing, and the real crystal can absorb light below these onsets.", "Coordinates of k are in the reciprocal axes of the conventional cell.", "The remaining notes are on the crystal's structure and ground state.", "Nd is calculated as trivalent, with its 4f electrons held in the core, so their moment and levels are left out. Its PAW file is pslibrary's, regenerated with an added f projector that was set by agreement with VASP.", "The gap in r²SCAN+rVV10 is usually too narrow, but the 4f levels that are left out, above all Pr's and Tb's, can really lie inside a wide gap, and make the real one narrower still."], "structure": {"cell": {"a": 9.672, "c": 20.684}, "sites": [["Nd", "6c", 0, 0, 0.2307], ["H", "18f", 0.0261, 0.8333, 0.6457], ["H", "18f", 0.089, 0.8424, 0.873], ["H", "18f", 0.0706, 0.5682, 0.7875], ["C", "9d", 0.4637, 0, 0], ["C", "18f", 0.0215, 0.3095, 0.3929], ["O", "18f", 0.0112, 0.8289, 0.1477], ["O", "18f", 0.0362, 0.2727, 0.7608], ["O", "18f", 0.0578, 0.4912, 0.2661], ["O", "18f", 0.0561, 0.8566, 0.3191]], "relaxed_in": "r²SCAN+rVV10", "starting_structure": "a measured one from the Crystallography Open Database"}, "values": {"refractive_index_at_long_wavelengths": 1.54, "electronic_permittivity": 2.39, "refractive_index_at_589_nm": 1.56, "refractive_index_at_589_nm_by_polarisation": {"across c": 1.57, "along c": 1.53}, "birefringence_at_long_wavelengths": 0.038, "birefringence_at_589_nm": 0.039, "abbe_number": 60, "onset_of_direct_absorption_at_1_per_μm_eV": 5.86, "onset_above_band_gap_eV": 0.02, "onset_of_direct_absorption_at_10_per_μm_eV": 7.11, "direct_absorption_at_589_nm_per_μm": 0, "efficiency_of_an_ideal_solar_cell_0.5_μm_thick_by_direct_absorption_percent": 0.0}, "ground_state": {"method": "r²SCAN+rVV10", "program": "our DFT code", "energy_above_hull_meV_per_atom": 69, "magnetic_order_without_4f_moments": "none"}, "notes_on_the_results": {"notes": ["Every transition is moved up by 1.30 eV, which makes the least direct gap 5.85 eV, as in HSE06. That is also its band gap, to within 0.02 eV.", "The transition across r²SCAN+rVV10's least direct gap, at a point near k = (0.05, 0, 1.33), is weak: its Kane energy 2|p|²/m is 0.14 eV, as a mean over polarisations (0.02 across c and 0.37 along c). Several states lie at each end, and the Kane energy is summed over those at one end. The first transition at that point whose mean Kane energy is 1 eV or more lies 1.50 eV higher.", "The polarisations' onsets lie close together: their spread, from where one reaches 1 per μm to where all do, is 0.06 eV.", "Up to 13 eV, the mean ε₂, smoothed, has 5 peaks, of which the lowest in energy and the most prominent are 0.32 at 6.0 eV, 2.2 at 7.5 eV, 2.4 at 8.9 eV and 1.9 at 10.4 eV.", "The onsets share the error of HSE06's gap. In our tests on crystals other than halides to which it gave 4 to 6 eV, HSE06 missed 14 measured band gaps by 0.4 eV on average, nearly always too narrow, and 28 edges of absorption by as much, either way."], "on_the_method": {"known_error": "We have no test with 4f electrons held in the core, and in our tests on 54 other crystals with direct gaps over 1.2 eV, it missed the refractive index measured below the gap by 3% on average."}}, "run_times": {"this_property": ["Our DFT code, HSE06 single point with band energies (53 atoms, 16 k-points, bands at 4 k-points): 4.8 min on 16 vCPUs (AMD EPYC).", "Our DFT code, r²SCAN+rVV10 single point with independent-particle optics, 2 runs (53 atoms, 50 k-points): 39 s (1 k-point for the optics, 98 empty bands) and 4.2 min (142 empty bands) on 16 vCPUs (AMD EPYC).", "Together these used 2.6 vCPU-hours."]}}